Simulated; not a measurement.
{"formula": "BaCaCuS3", "space_group": "C2/m", "property": "plasma frequency and Fermi velocity", "method": {"name": "r²SCAN", "program": "The DFT code and BoltzTraP2 26.3.1", "known_error": "In our tests on 28 metals, its plasma frequencies missed the measured ones by 13% in the median and were mostly too high, most of all in the magnets Fe and FeSn, at 1.7 and 2.6 times the measured."}, "notes": ["BoltzTraP2 interpolated the bands from 765 irreducible k-points. The sums over the Fermi surface are at 300 K, without spin–orbit coupling. The plasma frequency is Drude's, unscreened. All electrons are taken to have one mean free path λ, which isn't calculated. Correlations that make electrons heavier are left out.", "These are the figures of the magnetic order that is given, and can change much with that order.", "The remaining notes are on the crystal's structure and ground state.", "r²SCAN can give a metal moments that are too large, or that the real one lacks, and can choose the wrong order."], "caution": "The crystal's structure or ground state is in some doubt; see the notes after the results.", "values": {"plasma_frequency_eV": 1.11, "rms_fermi_velocity_1e5_m_per_s": 1.63, "resistivity_times_mean_free_path_1e-16_ohm_m2": 70.6, "lowest_plasma_frequency_eV": 0.34, "highest_plasma_frequency_eV": 1.7, "resistivity_times_mean_free_path_along_best_axis_1e-16_ohm_m2": 32.3, "resistivity_times_mean_free_path_along_worst_axis_1e-16_ohm_m2": 658}, "structure": {"cell": {"a": 13.569, "b": 4.082, "c": 10.459, "beta": 91.67}, "sites": [["Ba", "4i", 0.254, 0, 0.2638], ["Ca", "2a", 0, 0, 0], ["Ca", "2c", 0, 0, 0.5], ["Cu", "4i", 0.4732, 0, 0.7435], ["S", "4i", 0.0656, 0, 0.7526], ["S", "4i", 0.3677, 0, 0.5686], ["S", "4i", 0.3691, 0, 0.9108]], "relaxed_in": "r²SCAN", "starting_structure": "a calculated one from the Alexandria database"}, "ground_state": {"method": "r²SCAN", "program": "dft", "energy_above_hull_meV_per_atom": 73, "magnetic_order": "antiferromagnetic", "kind_of_order_is_decided_in_this_method": false}, "notes_on_the_results": {"notes": ["The plasma frequency is 1.70 eV along b, 0.83 normal to the bc plane and 0.34 along c, with a root mean square of 1.11. On their own k-mesh, these sums have 0.43 states per eV and atom at the Fermi level.", "The resistivity times λ is 32.3 × 10⁻¹⁶ Ω m² along b, 99.7 normal to the bc plane and 658 along c, with a harmonic mean of 70.6.", "The remaining notes are on the crystal's structure and ground state.", "The crystal's relaxation began in space group Cmcm with 12 atoms in the primitive cell, and didn't keep that symmetry.", "The magnetic order is undecided, since the lowest states are too close to rank with confidence."]}, "run_times": {"this_property": ["r²SCAN single point with band energies, 9 runs (24 atoms, 160 k-points, spin-polarised): from 75 s (bands at 43 k-points) to 4.9 min (bands at 255 k-points) on 16 vCPUs, summing to 29 min.", "BoltzTraP2, band interpolation and Boltzmann transport, 4 runs (24 atoms, 24 bands): from 3 s (43 irreducible k-points) to 6 s (765 irreducible k-points) on 4 vCPUs (Intel Xeon), summing to 17 s.", "Together these used 7.6 vCPU-hours."]}}